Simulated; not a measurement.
{"formula": "Ti2WIn", "space_group": "P4/mmm", "property": "Bader charges", "method": {"name": "r²SCAN, with Bader's analysis of the density", "program": "our DFT code", "known_error": "In our tests on over 100 crystals, our DFT code's and VASP's mean charges of an element differed by 0.01 e in the median, and by about 0.3 e at most, in perchlorates, where our DFT code's match a calculation with all the electrons."}, "notes": ["A Bader charge is not an oxidation state: in a salt it's usually smaller, and in an alloy it also counts how the atoms share the space.", "Our own script averages the atoms' charges, and gives any maximum of the density on a bond between two like atoms of a non-metal or metalloid to those atoms.", "Electrons between the atoms, as in an electride, count as an atom's unless the density has a maximum there.", "The values leave out spin–orbit coupling."], "values": {"mean_charges_e": {"Ti": 1.14, "W": -1.42, "In": -0.85}, "mean_basin_volumes_Å3": {"Ti": 11.1, "W": 23.4, "In": 23.9}}, "structure": {"cell": {"a": 3.292, "c": 6.422}, "sites": [["Ti", "2g", 0, 0, 0.2212], ["W", "1c", 0.5, 0.5, 0], ["In", "1d", 0.5, 0.5, 0.5]], "relaxed_in": "r²SCAN", "starting_structure": "a calculated one from the Open Quantum Materials Database"}, "ground_state": {"method": "r²SCAN", "program": "our DFT code", "energy_above_hull_meV_per_atom": 0, "magnetic_order": "none"}, "run_times": {"this_property": ["Our DFT code, r²SCAN single point with Bader charges (4 atoms, 3,072 k-points): 21 s on 4 vCPUs (AMD EPYC)."]}}